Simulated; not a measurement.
{"formula": "Ag2GaBSe4", "space_group": "I-4", "property": "surface energy and band edges", "of": {"face": "(1 0 1)", "terminations": ["Ag, with Se at 0.43 Å beneath it as cut", "Se, with B at 0.41 Å beneath it as cut"]}, "method": {"name": "r²SCAN on a slab, with HSE06 for the band edges that are marked so", "program": "dft", "known_error": "In our tests on ten faces, ionisation energies were on average 0.4 eV off in HSE06 and 0.8 in r²SCAN, and up to 1.1 and 1.7 too low (MgO), and seven faces' affinities 0.3 and 0.4 eV off on average, and up to 0.9 and 1.2; the surface energy is untested."}, "notes": ["The cut breaks 8.7 Ag–Se (2.62 to 2.70 Å) and 2.9 B–Se (2.08 Å) bonds per nm², for the two new faces together.", "The slab's two sides differ, so its energy and stress are their means, and any pair of numbers is in the order of the terminations.", "The slab is bare and stoichiometric. A learned potential (PET-OMat) chose its cut and starting positions, from which r²SCAN relaxed it, with its middle held. A reconstruction may have been missed.", "The remaining notes are on the crystal's structure and ground state.", "r²SCAN puts Cu's and Ag's filled d levels too high, so such a compound's gap is typically 0.6 to 1.1 eV too narrow, and can close."], "values": {"mean_surface_energy_J_per_m2": 0.28, "ionisation_energy_eV": [5.35, 5.8], "electron_affinity_eV": [4.02, 4.47], "ionisation_energy_hse06_eV": [5.7, 6.18], "electron_affinity_hse06_eV": [3.76, 4.25], "mean_tensile_surface_stress_averaged_over_directions_N_per_m": 0.3, "outer_atoms_move_out_from_slab_middle_A": [{"Ag": -0.7}, {"Se": -0.29}]}, "structure": {"cell": {"a": 5.883, "c": 10.154}, "sites": [["Ag", "2a", 0, 0, 0], ["Ag", "2c", 0, 0.5, 0.25], ["Ga", "2b", 0, 0, 0.5], ["B", "2d", 0, 0.5, 0.75], ["Se", "8g", 0.1935, 0.2786, 0.6366]], "relaxed_in": "r²SCAN", "starting_structure": "a calculated one from the Alexandria database", "slab": {"atoms": 32, "thickness_A": 20.4, "surface_cell": {"a": 5.88, "b": 6.56, "gamma": 116.6}}}, "ground_state": {"method": "r²SCAN", "program": "dft", "energy_above_hull_meV_per_atom": 29, "magnetic_order": "none"}, "notes_on_the_results": {"notes": ["Relaxing forms new Ag–Ag bonds of 2.85 Å.", "Another cut of this face gives 0.39 J/m², as the mean of its two sides."]}, "run_times": {"this_property": ["The learned potential PET-OMat, first guess at the structure, which DFT may not use (8 atoms): 9 s on 4 vCPUs (AMD EPYC).", "The learned potential PET-OMat, screening and relaxations of candidate slabs, 3 runs (at most 128 atoms): from 83 s (1 face) to 5.7 min (14 faces) on 16 vCPUs (AMD EPYC), summing to 9.2 min.", "r²SCAN single point, 15 runs: from 23 s (48 atoms, 3 k-points, cell with vacuum) to 12 min (144 atoms, 20 k-points, cell with vacuum) on 16 vCPUs, summing to 28 min.", "r²SCAN single point, 8 runs: from 15 s (8 atoms, 96 k-points) to 45 s (16 atoms, 52 k-points) on 4 vCPUs, summing to 3.7 min.", "r²SCAN relaxation in a fixed cell, 7 runs (cell with vacuum): from 16 s (24 atoms, 9 k-points, 5 steps) to 2.5 min (72 atoms, 6 k-points, 6 steps) on 16 vCPUs (AMD EPYC), summing to 5.5 min.", "r²SCAN relaxation in a fixed cell (48 atoms, 6 k-points, cell with vacuum, 6 steps): 6 s on one H100 GPU.", "r²SCAN single point with band energies, 4 runs (cell with vacuum): from 60 s (32 atoms, 16 k-points, bands at 29 k-points) to 4.1 min (72 atoms, 8 k-points, bands at 22 k-points) on 16 vCPUs (AMD EPYC), summing to 8.0 min.", "r²SCAN single point with band energies, 2 runs (8 atoms, bands at 1 k-point): 8 s (4×4×4 k-mesh) and 9 s (5×5×5 k-mesh) on 4 vCPUs (AMD EPYC).", "HSE06 single point with band energies (8 atoms, 5×5×5 k-mesh, bands at 1 k-point): 50 s on 16 vCPUs (AMD EPYC).", "HSE06 single point, 4 runs (cell with vacuum): from 5.6 min (24 atoms, 6 k-points) to 24 min (48 atoms, 3 k-points) on 16 vCPUs (AMD EPYC), summing to 44 min.", "Together these used 26 vCPU-hours and 6 s of an H100.", "These runs were for 5 cuts of its faces together."]}}